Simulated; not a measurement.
{"formula": "RbHSO4", "space_group": "P2_1/c", "property": "band gap under pressure", "method": {"name": "r²SCAN, from cells of slightly less and more volume with the shape and atoms relaxed, at 0 K", "program": "dft", "known_error": "In our tests of r²SCAN on nine mostly stiff crystals without moments, the gap's dE/d ln V was on average 1.0 eV from the measured one and its dE/dP 7 meV per GPa, though a soft crystal's error per GPa can be many times that."}, "notes": ["The remaining notes are on the crystal's structure and ground state.", "The gap in r²SCAN is typically 20 to 30% too narrow, by our tests."], "caution": "Some of these results are doubtful; see the notes after them.", "values": {"gap_slope_with_pressure_meV_per_GPa": null, "gap_slope_with_log_volume_eV": null, "least_direct_gap_slope_with_log_volume_eV": null, "hydrostatic_bulk_modulus_GPa": null}, "structure": {"cell": {"a": 7.435, "b": 7.801, "c": 7.492, "beta": 108.77}, "sites": [["Rb", "4e", 0.201, 0.1256, 0.1968], ["H", "4e", 0.3836, 0.6971, 0.932], ["S", "4e", 0.2505, 0.6242, 0.2077], ["O", "4e", 0.097, 0.7532, 0.6334], ["O", "4e", 0.2028, 0.0126, 0.816], ["O", "4e", 0.3302, 0.559, 0.0649], ["O", "4e", 0.4245, 0.7278, 0.3428]], "relaxed_in": "r²SCAN", "starting_structure": "a calculated one from the Materials Cloud three-dimensional crystals database, as copied in the data set Massive Atomic Diversity"}, "ground_state": {"method": "r²SCAN", "program": "dft", "energy_above_hull_meV_per_atom": 0, "band_gap_eV": 6.28, "magnetic_order": "none"}, "notes_on_the_results": {"notes": ["Under pressure the structure rearranges, with atoms moving by up to 0.13 Å, so the numbers that follow may be far off, and don't count as results. With 2% less and more volume (steps of 0.02 in ln V), and the shape and atoms relaxed, the pressure changes by +0.36 and −0.35 GPa, which is a bulk modulus of 17.8 GPa. Each 1% of volume changes a by 0.36%, b by −0.11% and c by 0.43%, and the angles too. The r²SCAN gap changes by +79 meV when squeezed and by −76 meV when stretched, so dE/d ln V is −3.86 eV and dE/dP is 217.7 meV per GPa. The least direct gap changes by +76 meV when squeezed and by −73 meV when stretched, so its dE/d ln V is −3.73 eV and its dE/dP is 210.0 meV per GPa."]}, "run_times": {"this_property": ["r²SCAN relaxation in a fixed cell, 9 runs (28 atoms, 96 k-points): from 22 s (5 steps) to 50 s (8 steps) on 16 vCPUs (AMD EPYC), summing to 5.0 min.", "r²SCAN single point with band energies, 3 runs (28 atoms, 3×3×3 k-mesh): from 10 s (bands at 35 k-points) to 18 s (bands at 36 k-points) on 16 vCPUs (AMD EPYC), summing to 40 s.", "Together these used 90 vCPU-minutes."]}}